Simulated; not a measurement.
{"material": "amorphous Zr₀.₆Al₀.₄O₁.₁N₀.₄₇ on 4H-SiC", "family": "amorphous insulators on GaN and silicon carbide", "design": {"channel": "4H-SiC", "host": "Zr", "guest": "Al", "share": 0.4, "nitrogen": 0.3}, "what": "one cell of amorphous Zr₀.₆Al₀.₄O₁.₁N₀.₄₇", "formula": "Al17Zr26N21O46", "method": "Quenched from the melt with the learned potential PET-MAD, which also gave the vibrations, and relaxed with its cell in r²SCAN (our DFT code). The gap with vibrations is from one snapshot, so its difference from the gap at rest is noisy. A gap is at Γ. It passes over one filled level for every 20 anions, and up to as many empty ones that are spread over fewer than ten atoms. The optical permittivity is from r²SCAN in VASP.", "check_against_measurements": {"summary": "Barriers for holes were compared with 18 photoemission values from three groups, mostly of simple oxides on GaN. A change of insulator within one group's values was 0.63 eV off, against 1.03 eV for predicting no change, but among the metal oxides alone it was hardly better than predicting no change. Barriers for electrons failed the same check (1.6 eV off, no better than no change), and oxynitrides, the interface's own dipole and the other properties are unchecked.", "properties": {"barrier for holes": {"bar": "missed, with an error in a change of 0.63 eV, where 0.5 was allowed and predicting no change gives 1.03", "least_change_taken_as_resolved": "0.65 eV"}}, "failed": {"barrier for electrons": "an error in a change of 1.63 eV, against a bar of 0.50 and 1.60 for predicting no change"}}, "known_limit": "Against 12 measured cases on GaN and SiC, ten of this method's conduction edges were within about 0.8 eV, as often high as low. MgO's was about 3 eV too low, and that of an oxide of Al and Ti 1.5 eV too high. So a change in the barrier for electrons between insulators was no better than predicting none.", "caveats": ["By our own rule, a cell is partly crystallised if its cations' strongest Bragg peak is over half a perfect crystal's. Glassy ones have 0.15 to 0.4 of it, and some lie between.", "The hybrid's gaps of these glasses can miss those of real films by about 2 eV either way. Silica's is 9.9 eV against a measured 8.9 (Afanas'ev and Stesmans, 2000), and MgO's barriers on GaN are 2.3 eV for holes and 0.1 for electrons, against a measured 1.2 and 2.8 (Supardan and colleagues, 2019)."], "quench_ps": 13.8, "partly_crystallised": false, "density_g_cm3": 4.556, "optical_permittivity_zz": 4.748, "gap_ev": {"r2scan": 2.95, "hse06": 3.797, "dielectric_dependent_pbe0": 4.231, "dielectric_dependent_pbe0_with_vibrations": 4.05}, "cations": {"Al": {"anions_around": 4.471, "median_bond_angstrom": 1.856}, "Zr": {"anions_around": 6.192, "median_bond_angstrom": 2.147}}, "largest_force_left_ev_angstrom": 0.032, "structure_from_learned_potential": {"lattice_angstrom": [[11.192, 0.0, 0.0], [0.0, 11.192, 0.0], [0.0, 0.0, 11.192]], "sites_fractional": [["O", 0.6037, 0.4518, 0.3719], ["O", 0.5514, 0.735, 0.0409], ["O", 0.401, 0.5185, 0.0393], ["O", 0.6998, 0.1113, 0.1668], ["O", 0.7413, 0.859, 0.1555], ["Al", 0.4943, 0.7563, 0.3588], ["O", 0.8331, 0.7373, 0.4626], ["N", 0.2154, 0.392, 0.8917], ["O", 0.3469, 0.7636, 0.6375], ["Zr", 0.9231, 0.8135, 0.1083], ["N", 0.4545, 0.9211, 0.7868], ["Al", 0.8198, 0.9738, 0.7743], ["N", 0.6543, 0.2819, 0.6556], ["O", 0.2663, 0.048, 0.6587], ["Zr", 0.0986, 0.0044, 0.0162], ["O", 0.0119, 0.615, 0.5272], ["Al", 0.604, 0.8527, 0.7767], ["Zr", 0.5012, 0.1394, 0.1578], ["Al", 0.783, 0.1168, 0.2976], ["Zr", 0.1133, 0.3955, 0.5074], ["Zr", 0.8362, 0.2537, 0.7141], ["O", 0.4069, 0.968, 0.0662], ["O", 0.0378, 0.5233, 0.992], ["Al", 0.4162, 0.0248, 0.9119], ["O", 0.9682, 0.939, 0.8167], ["N", 0.7575, 0.5305, 0.5697], ["O", 0.9382, 0.1551, 0.3217], ["O", 0.2423, 0.9826, 0.8876], ["O", 0.6506, 0.5355, 0.1458], ["O", 0.5313, 0.8206, 0.5038], ["O", 0.5531, 0.2565, 0.2905], ["Al", 0.9447, 0.1582, 0.4889], ["O", 0.9324, 0.8143, 0.2847], ["O", 0.1073, 0.3128, 0.1635], ["N", 0.5075, 0.0975, 0.5311], ["N", 0.152, 0.0488, 0.1846], ["Zr", 0.039, 0.3435, 0.9452], ["Zr", 0.285, 0.9516, 0.2754], ["Zr", 0.3758, 0.3477, 0.9646], ["O", 0.8931, 0.38, 0.0753], ["Zr", 0.2048, 0.5854, 0.9516], ["O", 0.9675, 0.3469, 0.7902], ["O", 0.1265, 0.7161, 0.8534], ["N", 0.2216, 0.5201, 0.5876], ["O", 0.093, 0.1677, 0.9223], ["Zr", 0.4219, 0.9461, 0.588], ["O", 0.6986, 0.9294, 0.6697], ["Al", 0.2532, 0.3431, 0.2499], ["Zr", 0.5828, 0.3012, 0.4788], ["O", 0.5951, 0.3282, 0.0392], ["N", 0.8808, 0.7048, 0.7506], ["N", 0.772, 0.1218, 0.8457], ["O", 0.9553, 0.3044, 0.5467], ["Zr", 0.2791, 0.8156, 0.8016], ["Al", 0.8696, 0.6477, 0.6013], ["N", 0.378, 0.7816, 0.2375], ["Zr", 0.6827, 0.0452, 0.532], ["Zr", 0.5191, 0.4128, 0.2046], ["Al", 0.4764, 0.6796, 0.5898], ["O", 0.0711, 0.0759, 0.5134], ["N", 0.392, 0.1853, 0.8563], ["N", 0.2797, 0.9499, 0.4582], ["Zr", 0.0208, 0.4859, 0.181], ["Zr", 0.5959, 0.2363, 0.8446], ["O", 0.3616, 0.4627, 0.2805], ["Zr", 0.3454, 0.4294, 0.6818], ["O", 0.4251, 0.0527, 0.289], ["N", 0.4931, 0.4142, 0.8264], ["N", 0.6462, 0.7166, 0.3073], ["Zr", 0.6493, 0.4861, 0.7143], ["Al", 0.013, 0.7955, 0.7682], ["O", 0.8515, 0.0949, 0.6094], ["O", 0.7398, 0.3604, 0.8456], ["Al", 0.7815, 0.7058, 0.8794], ["O", 0.1778, 0.5958, 0.1385], ["O", 0.5646, 0.0896, 0.9726], ["O", 0.7516, 0.977, 0.3766], ["Zr", 0.4893, 0.6076, 0.9054], ["Al", 0.0883, 0.177, 0.262], ["Zr", 0.1947, 0.6927, 0.5456], ["Al", 0.7722, 0.8286, 0.3288], ["Al", 0.1557, 0.9643, 0.5686], ["Al", 0.4202, 0.8114, 0.0817], ["N", 0.3726, 0.2773, 0.139], ["N", 0.903, 0.566, 0.2914], ["N", 0.1942, 0.2485, 0.376], ["Zr", 0.7403, 0.5679, 0.3873], ["Al", 0.6741, 0.7042, 0.1365], ["O", 0.1411, 0.7191, 0.3692], ["N", 0.6771, 0.5768, 0.8835], ["Zr", 0.7386, 0.4492, 0.0084], ["N", 0.7263, 0.8671, 0.8904], ["N", 0.2158, 0.2821, 0.6378], ["O", 0.4969, 0.5218, 0.6084], ["O", 0.3347, 0.7436, 0.9669], ["Al", 0.9765, 0.688, 0.3822], ["Zr", 0.2228, 0.1723, 0.7905], ["O", 0.389, 0.659, 0.4395], ["O", 0.0891, 0.83, 0.0564], ["O", 0.736, 0.1957, 0.4278], ["Zr", 0.7368, 0.0154, 0.0067], ["O", 0.9153, 0.992, 0.0593], ["O", 0.4112, 0.3212, 0.5248], ["Zr", 0.3006, 0.1769, 0.5077], ["Zr", 0.2747, 0.6226, 0.2855], ["O", 0.1407, 0.4714, 0.3318], ["O", 0.819, 0.6738, 0.0398], ["O", 0.5646, 0.7047, 0.7274], ["O", 0.3342, 0.5981, 0.8025], ["N", 0.1248, 0.8292, 0.6521]]}, "structure_after_r2scan": {"lattice_angstrom": [[11.118, -0.118, -0.026], [-0.118, 11.44, 0.155], [-0.026, 0.155, 11.067]], "sites_fractional": [["O", 0.6158, 0.4358, 0.3801], ["O", 0.5471, 0.7267, 0.0372], ["O", 0.3872, 0.5194, 0.0282], ["O", 0.7001, 0.106, 0.1639], ["O", 0.7391, 0.8495, 0.1547], ["Al", 0.4968, 0.7579, 0.3587], ["O", 0.8305, 0.7384, 0.4582], ["N", 0.2157, 0.3822, 0.8824], ["O", 0.3449, 0.7723, 0.6394], ["Zr", 0.9192, 0.8136, 0.0997], ["N", 0.4482, 0.9343, 0.7856], ["Al", 0.8221, 0.9828, 0.7671], ["N", 0.6593, 0.2918, 0.6598], ["O", 0.2627, 0.0554, 0.6551], ["Zr", 0.0952, 0.0096, 0.019], ["O", 0.0099, 0.6371, 0.5378], ["Al", 0.5957, 0.8633, 0.7865], ["Zr", 0.5066, 0.1436, 0.1573], ["Al", 0.791, 0.108, 0.2902], ["Zr", 0.1139, 0.3822, 0.5066], ["Zr", 0.8358, 0.2504, 0.7175], ["O", 0.4019, 0.9595, 0.0632], ["O", 0.0444, 0.5174, 0.9879], ["Al", 0.4123, 0.0291, 0.9139], ["O", 0.9665, 0.9406, 0.8204], ["N", 0.762, 0.5373, 0.5733], ["O", 0.9417, 0.158, 0.3128], ["O", 0.2364, 0.9913, 0.8868], ["O", 0.6485, 0.5319, 0.1475], ["O", 0.5362, 0.8355, 0.4989], ["O", 0.5685, 0.2488, 0.2907], ["Al", 0.9277, 0.1534, 0.4864], ["O", 0.9358, 0.8074, 0.2768], ["O", 0.1117, 0.3146, 0.1601], ["N", 0.5187, 0.0953, 0.529], ["N", 0.1598, 0.0533, 0.1852], ["Zr", 0.0401, 0.3416, 0.9483], ["Zr", 0.2904, 0.9505, 0.2692], ["Zr", 0.3732, 0.3482, 0.9684], ["O", 0.8923, 0.3849, 0.0793], ["Zr", 0.2079, 0.5861, 0.947], ["O", 0.9689, 0.3429, 0.7902], ["O", 0.1255, 0.718, 0.8525], ["N", 0.216, 0.5169, 0.5781], ["O", 0.0869, 0.1683, 0.9223], ["Zr", 0.417, 0.9497, 0.583], ["O", 0.6954, 0.9254, 0.6745], ["Al", 0.2555, 0.3489, 0.2513], ["Zr", 0.5929, 0.279, 0.4825], ["O", 0.5947, 0.3265, 0.0437], ["N", 0.8754, 0.7161, 0.7516], ["N", 0.7704, 0.1218, 0.8472], ["O", 0.9518, 0.2941, 0.5465], ["Zr", 0.2707, 0.8339, 0.8012], ["Al", 0.8655, 0.6596, 0.6038], ["N", 0.3781, 0.7787, 0.2363], ["Zr", 0.6833, 0.0174, 0.5222], ["Zr", 0.5242, 0.4063, 0.2145], ["Al", 0.4739, 0.6894, 0.5981], ["O", 0.0521, 0.0684, 0.5082], ["N", 0.3888, 0.1877, 0.8653], ["N", 0.2777, 0.9614, 0.4545], ["Zr", 0.0224, 0.4872, 0.1819], ["Zr", 0.5922, 0.2402, 0.8494], ["O", 0.3674, 0.4668, 0.2823], ["Zr", 0.3428, 0.4343, 0.6829], ["O", 0.4369, 0.0446, 0.2848], ["N", 0.4924, 0.4083, 0.8273], ["N", 0.644, 0.7086, 0.3075], ["Zr", 0.6528, 0.4794, 0.711], ["Al", 0.0105, 0.8019, 0.7701], ["O", 0.8432, 0.0849, 0.6206], ["O", 0.7434, 0.3578, 0.8522], ["Al", 0.7726, 0.7089, 0.8767], ["O", 0.1778, 0.6016, 0.1396], ["O", 0.5629, 0.0907, 0.9737], ["O", 0.7624, 0.9671, 0.3659], ["Zr", 0.4883, 0.6066, 0.8956], ["Al", 0.0944, 0.1769, 0.2621], ["Zr", 0.1903, 0.6919, 0.5534], ["Al", 0.7739, 0.8214, 0.3217], ["Al", 0.1501, 0.9707, 0.5637], ["Al", 0.418, 0.8058, 0.0762], ["N", 0.3777, 0.2815, 0.1494], ["N", 0.9072, 0.5639, 0.2973], ["N", 0.1981, 0.2493, 0.3776], ["Zr", 0.7411, 0.5647, 0.39], ["Al", 0.6704, 0.6974, 0.1353], ["O", 0.1447, 0.7156, 0.3726], ["N", 0.6753, 0.5738, 0.8771], ["Zr", 0.7379, 0.4503, 0.0084], ["N", 0.7228, 0.8683, 0.8965], ["N", 0.2201, 0.2832, 0.6341], ["O", 0.4972, 0.5366, 0.6203], ["O", 0.3345, 0.7429, 0.9558], ["Al", 0.9783, 0.6896, 0.3826], ["Zr", 0.2205, 0.1761, 0.7931], ["O", 0.3926, 0.6665, 0.4473], ["O", 0.0879, 0.8376, 0.0548], ["O", 0.7535, 0.1738, 0.4326], ["Zr", 0.7348, 0.0142, 0.0031], ["O", 0.913, 0.9936, 0.0642], ["O", 0.4255, 0.3204, 0.5266], ["Zr", 0.3083, 0.1834, 0.508], ["Zr", 0.2765, 0.621, 0.2908], ["O", 0.1434, 0.4651, 0.329], ["O", 0.8149, 0.6718, 0.0375], ["O", 0.5525, 0.722, 0.7391], ["O", 0.3294, 0.5874, 0.7949], ["N", 0.1264, 0.8375, 0.6551]]}, "run_times": ["r²SCAN and HSE06 on the channel's crystal in our DFT code (8 atoms): 8 s on 16 vCPUs (Intel Xeon).", "melt, quench and vibrations of the glass with PET-MAD, 6 runs (110 atoms): 2,442 to 2,514 s each on 4 vCPUs (AMD EPYC).", "r²SCAN relaxation of the glass in our DFT code, 6 runs (110 atoms): 165 to 437 s each on 16 vCPUs (AMD EPYC).", "levels of the glass in our DFT code, once with HSE06 and twice with dielectric-dependent PBE0, 6 runs (110 atoms): 210 to 384 s each on 16 vCPUs (AMD EPYC, Intel Xeon).", "melt and quench of the insulator on the channel with PET-MAD, 10 runs (281 atoms): 1,113 to 1,869 s each on 16 vCPUs (AMD EPYC).", "r²SCAN relaxation of the stack in our DFT code, 10 runs (377 atoms): 162 to 458 s each on 16 vCPUs (Intel Xeon)."]}